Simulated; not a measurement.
{"formula": "Sc2TiAlN", "space_group": "P4/mmm", "property": "orbital make-up of the electronic states", "method": {"name": "r²SCAN, with Löwdin's projections of the states", "program": "our DFT code", "known_error": "In our tests on 61 crystals, our DFT code and VASP agreed within 0.05 eV on a centre and 1 point on a share nine times in ten, but another choice of orbitals often changes a share by 10 to 60% of itself, and typically moves a centre by 0.1 eV, or by 0.3 for an early metal's d and 0.7 for a metal's p."}, "notes": ["Our DFT code projects the states on free atoms' orbitals, made orthogonal by Löwdin's method, and our own script averages over energy, so counts and shares are approximate.", "A shell's centre is the mean energy of the middle 80% of its filled states, over all its element's atoms, and its marks are the means around their 10% and 90% points. Its count includes its share of the bonds, so a formally empty shell has one too.", "What a shell has below the lowest energy that is counted, as in the 2s bands of N, O and F, is left out, so its count can be short.", "Energies are from the Fermi level, and states are counted down to −12 eV. A shell may have gaps between its marks, so its centre is a mean and needn't be a level. Weight in a distant band can pull a mark far out, and the centre too.", "Densities of states are of both spins, and are converged to about 5%, except beside narrow peaks and in dips. Those at the Fermi level are averaged over about 0.1 eV, so beside a steep edge they take in its tail.", "The rest of the states lies in shells that aren't named, such as most elements' outer s, or in no orbital, as between the atoms. Most metals' empty p shells aren't projected on, so their neighbours' counts and shares take in part of that weight.", "The d shell of Sc is wide enough to take in part of the neighbours' states, so its weight in the filled states and at the Fermi level can be too high."], "caution": "The crystal's structure or ground state is in some doubt; see the notes after the results.", "structure": {"cell": {"a": 4.408, "c": 4.123}, "sites": [["Sc", "2e", 0, 0.5, 0.5], ["Ti", "1a", 0, 0, 0], ["Al", "1c", 0.5, 0.5, 0], ["N", "1b", 0, 0, 0.5]], "relaxed_in": "r²SCAN", "starting_structure": "a calculated one from the Alexandria database"}, "values": {"filled_shells": {"Sc 3d": {"electrons_per_atom": 1.8, "centre_eV": -2.25, "lower_mark_eV": -5.4, "upper_mark_eV": -0.3}, "Ti 3d": {"electrons_per_atom": 2.7, "centre_eV": -1.85, "lower_mark_eV": -5.2, "upper_mark_eV": -0.2}, "Al 3p": {"electrons_per_atom": 2.7, "centre_eV": -2.07, "lower_mark_eV": -4.1, "upper_mark_eV": -1.3}, "N 2p": {"electrons_per_atom": 4.2, "centre_eV": -4.77, "lower_mark_eV": -6.1, "upper_mark_eV": -3.7}}, "states_at_the_fermi_level_per_eV_per_atom": 0.5, "mean_states_per_eV_per_atom_in_ranges_from_the_fermi_level": {"−1.5 to 0 eV": 0.48, "−0.3 to 0 eV": 0.58, "0 to 0.3 eV": 0.58, "0 to 1.5 eV": 0.84}, "shares_at_the_fermi_level_percent": {"Sc 3d": 47, "Ti 3d": 43, "Al 3p": 2, "N 2p": 1, "the rest": 7}, "states_at_the_fermi_level_per_eV_per_atom_of_its_element": {"Sc 3d": 0.59, "Ti 3d": 1.07, "Al 3p": 0.048, "N 2p": 0.035}}, "ground_state": {"method": "r²SCAN", "program": "our DFT code", "energy_above_hull_meV_per_atom": 52, "magnetic_order": "antiferromagnetic"}, "notes_on_the_results": {"notes": ["Within 1.5 eV of the Fermi level the density of states, per eV and atom and averaged over about 0.1 eV, is highest (1.43) at +1.20 eV. Within 1.5 eV of the Fermi level it is lowest (0.26) at −0.80 eV.", "The remaining notes are on the crystal's structure and ground state.", "Only some starts reach its moments, and DFT often gives such a metal moments that the real one lacks, so this one's may not be real."]}, "run_times": {"this_property": ["Our DFT code, r²SCAN single point with density of states (10 atoms, 324 k-points, 1,936-point k-mesh for the density of states, spin-polarised): 19 s on 16 vCPUs (AMD EPYC)."]}}